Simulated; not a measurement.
{"formula": "UO2Cl2", "space_group": "Pnma", "property": "band gap", "method": {"name": "HSE06, without phonons or spin–orbit coupling, but for the values that name the coupling", "program": "dft"}, "notes": ["The change that spin–orbit coupling makes to the gap is from HSE06 made self-consistent with it."], "values": {"band_gap_eV": 3.43, "gap_type": "direct", "valence_top_at": "Γ", "conduction_bottom_at": "Γ", "least_direct_gap_eV": 3.43, "band_gap_with_spin_orbit_eV": 3.1, "least_direct_gap_with_spin_orbit_eV": 3.1}, "structure": {"cell": {"a": 5.792, "b": 8.471, "c": 8.79}, "sites": [["U", "4c", 0.0665, 0.25, 0.0699], ["O", "4c", 0.2999, 0.25, 0.9449], ["O", "4c", 0.3334, 0.25, 0.2908], ["Cl", "8d", 0.1824, 0.558, 0.1256]], "relaxed_in": "r²SCAN", "starting_structure": "a measured one from the Crystallography Open Database"}, "ground_state": {"method": "r²SCAN", "program": "dft", "energy_above_hull_meV_per_atom": 0, "band_gap_eV": 2.13, "band_gap_with_spin_orbit_eV": 1.79, "magnetic_order": "none"}, "notes_on_the_results": {"notes": ["A uranyl group also absorbs light from about 2.5 eV (Skrodzki et al., 2018, Sci. Rep. 8, 11629), by an excitation within the group, which a band gap leaves out."]}, "run_times": {"this_property": ["HSE06 single point with band energies (20 atoms, 36 k-points, bands at 8 k-points): 3.8 min on 16 vCPUs (AMD EPYC).", "HSE06 single point (20 atoms, 12 k-points): 46 s on 16 vCPUs (AMD EPYC).", "HSE06+SOC single point (20 atoms, 12 k-points): 7.8 min on 16 vCPUs (AMD EPYC).", "Together these used 3.3 vCPU-hours."]}}